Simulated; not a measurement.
{"material": "amorphous Si₇₂P₂₈ oxide", "nominal_atomic_percent": {"O": 68.15, "P": 8.92, "Si": 22.93}, "how_its_cells_were_made": "The learned potential PET-MAD-S 1.6 cooled 6 melts of about 100 atoms (starting temperature 4200 to 4500 K) at 92 to 99 K/ps, with its pressure corrected to DFT's, to 45% of their starting temperature, and then to 300 K in a few ps. VASP, in r²SCAN+rVV10 without spin, then relaxed each glass's atoms and volume at 0 K. Springs kept the hot anions from pairing. So fast a quench leaves more disorder than a real glass has, and the composition may really crystallise or unmix.", "cell": "Number 2 of 6. One cell's values scatter about the glass's.", "atoms_in_the_cell": {"O": 71, "P": 10, "Si": 23}, "structure": {"method": "A learned potential's quench, last relaxed in r²SCAN+rVV10 by our DFT code.", "cubic_cell_side_angstrom": 11.254, "positions_angstrom": {"O": [[7.3, 10.07, 5.95], [9.27, 9.8, 4.17], [5.58, 7.17, 3.09], [6.75, 10.04, 3.42], [0.63, 10.08, 4.37], [8.21, 10.61, 9.52], [1.17, 5.35, 0.58], [11.06, 3.81, 2.18], [1.22, 7.84, 6.74], [10.83, 8.88, 2.13], [2.28, 9.85, 6.18], [4.54, 7.62, 7.81], [10.41, 0.12, 2.46], [0.53, 1.64, 6.69], [2.5, 3.84, 9.41], [1.2, 2.79, 0.19], [7.12, 5.48, 3.96], [3.08, 0.91, 6.54], [1.87, 1.26, 9.39], [6.87, 1.41, 10.12], [11.04, 7.87, 4.79], [0.63, 5.6, 5.59], [8.91, 7.36, 9.15], [6.96, 3.34, 4.86], [7.88, 7.06, 2.15], [1.64, 5.67, 7.85], [8.43, 4.84, 6.22], [0.05, 2.97, 9.0], [4.73, 10.3, 6.52], [7.18, 3.26, 7.9], [5.3, 10.93, 1.59], [9.94, 0.77, 8.49], [6.69, 1.42, 3.02], [10.53, 6.44, 7.43], [9.25, 2.14, 1.37], [9.59, 5.65, 4.15], [4.42, 1.68, 9.3], [7.99, 11.08, 1.36], [0.98, 10.33, 0.54], [8.44, 4.47, 1.74], [1.98, 8.42, 1.89], [5.71, 10.4, 9.82], [3.2, 10.58, 8.45], [10.59, 9.73, 9.31], [9.91, 6.34, 0.81], [9.17, 3.24, 3.88], [10.94, 5.87, 9.76], [5.34, 5.66, 1.03], [2.39, 7.97, 4.4], [4.87, 2.02, 0.57], [4.21, 5.11, 7.78], [9.05, 4.83, 8.61], [2.43, 3.63, 2.36], [3.38, 11.25, 11.1], [4.61, 8.14, 0.96], [6.32, 5.96, 8.86], [2.03, 2.15, 4.5], [9.95, 0.35, 10.96], [2.48, 3.42, 6.77], [5.81, 3.88, 10.37], [4.4, 6.19, 10.05], [6.69, 0.41, 7.85], [4.53, 2.74, 3.87], [3.16, 1.09, 2.33], [7.44, 5.91, 11.04], [3.42, 6.37, 2.45], [9.57, 2.92, 7.08], [0.53, 7.88, 0.01], [0.85, 6.26, 3.09], [7.52, 7.86, 4.52], [5.86, 1.06, 5.45]], "P": [[4.71, 6.89, 1.69], [8.4, 3.91, 7.46], [3.28, 10.67, 6.91], [7.05, 6.88, 3.43], [4.86, 6.4, 8.54], [6.79, 0.02, 9.37], [9.74, 6.24, 8.81], [0.78, 9.0, 1.08], [0.73, 6.41, 6.89], [9.78, 10.89, 9.58]], "Si": [[3.3, 0.52, 9.6], [10.7, 2.04, 7.83], [5.91, 5.51, 10.55], [1.22, 8.76, 5.25], [7.75, 9.49, 4.52], [6.68, 11.22, 2.32], [4.13, 0.66, 1.1], [9.43, 0.56, 1.24], [6.17, 11.11, 6.43], [3.07, 2.42, 3.25], [10.63, 10.02, 3.33], [8.26, 4.41, 4.62], [1.19, 3.91, 1.37], [8.39, 5.91, 1.05], [0.03, 6.35, 0.02], [2.16, 7.24, 2.99], [1.98, 2.05, 6.09], [5.5, 2.33, 10.37], [11.01, 6.32, 4.31], [2.77, 4.46, 7.96], [1.4, 2.72, 9.86], [9.51, 3.4, 2.31], [6.03, 2.2, 4.29]]}}, "density": {"method": "The volume that VASP's r²SCAN+rVV10 gave after the learned potential's quench.", "known_error": "It was 4% from the measured density (root mean square) in 45 oxide glasses and dense films.", "g_per_cm3": 2.44}, "thermal_conductivity": {"method": "Calculated by the harmonic theory of Allen and Feldman, in r²SCAN+rVV10 without spin, by our plane-wave PAW DFT code. That relaxed the cell's atoms again at its volume, to 0.003 eV/Å, and found its force constants by perturbation theory, at 500 eV and Γ. They were interpolated to 4×4×4 wavevectors, with the long-ranged forces of the Born charges. A mode's diffusivity sums its couplings to the others by the heat flux, and we gave that sum's delta function a Gaussian's standard deviation of 1.5 meV, which is four spacings of the lower half of the modes. The modes have Bose–Einstein statistics, and the structure is frozen at every temperature. Anharmonicity, the long free paths of sound waves, any electrons' heat and a film's interfaces are left out.", "known_error": "It usually reads low, and it failed its check on films. For about 55 bulk oxide glasses at room temperature, it gave a median 0.8 of the measured value, and 0.65 to 1.1 for eight in ten. About a quarter of those were measured as diffusivities, which we multiplied by our own heat capacities. For 19 oxide and nitride films the median was 0.8 too, but that range was 0.5 to 1.6, and it predicted the changes between one laboratory's films no better than assuming none. In–Zn and In–Ga–Zn oxides read 0.45 to 0.75, and no oxide of Hf or Zr could be checked. Other temperatures are nearly unchecked, and the cold values can be much lower still, as Si₃N₄'s was at 100 K.", "at_300_k_w_per_m_k": 0.784, "along_x_y_and_z_at_300_k_w_per_m_k": [0.813, 0.669, 0.87], "by_temperature_w_per_m_k": {"100 K": 0.377, "150 K": 0.531, "200 K": 0.642, "250 K": 0.723, "300 K": 0.784, "400 K": 0.868, "500 K": 0.922, "600 K": 0.957}}, "dielectric_response": {"method": "Perturbation theory in r²SCAN+rVV10 by our DFT code, on a shifted 2×2×2 mesh, with the ions' part from the harmonic modes at Γ. One soft mode can dominate that part in a cell.", "known_error": "These weren't themselves checked against measurements. In 356 oxide cells both constants were a median 2% above those of a method in VASP, whose static constant erred by about 25% against measured oxides. That one was 1.6 to 1.8 times too high for five of nine films with much La or Zr, and only 0.4 to 0.6 of the four highest measured constants, those of Nb₂O₅, SrTa₂O₆, LaLuO₃ and a bismuth borate.", "electronic_dielectric_constant": 2.27, "static_dielectric_constant": 4.33, "mean_born_charges_e": {"O": -1.57, "P": 3.48, "Si": 3.32}}, "run_times": ["r²SCAN+rVV10 relaxation, perturbation theory with a field and Allen–Feldman sums in our DFT code (104 atoms): 430 s on 16 vCPUs (AMD EPYC)."]}